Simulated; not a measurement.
{"formula": "Pd9SnSb2", "space_group": "P4/mmm", "property": "orbital make-up of the electronic states", "method": {"name": "r²SCAN, with Löwdin's projections of the states", "program": "our DFT code", "known_error": "In our tests on 61 crystals, our DFT code and VASP agreed within 0.05 eV on a centre and 1 point on a share nine times in ten, but another choice of orbitals often changes a share by 10 to 60% of itself, and typically moves a centre by 0.1 eV, or by 0.3 for an early metal's d and 0.7 for a metal's p."}, "notes": ["Our DFT code projects the states on free atoms' orbitals, made orthogonal by Löwdin's method, and our own script averages over energy, so counts and shares are approximate.", "A shell's centre is the mean energy of the middle 80% of its filled states, over all its element's atoms, and its marks are the means around their 10% and 90% points. Its count includes its share of the bonds, so a formally empty shell has one too.", "Energies are from the Fermi level, and states are counted down to −12 eV, or −17 for Sn 5s, Sn 5p, Sb 5s and Sb 5p. A shell may have gaps between its marks, so its centre is a mean and needn't be a level. Weight in a distant band can pull a mark far out, and the centre too.", "Densities of states are of both spins, and are converged to about 5%, except beside narrow peaks and in dips. Those at the Fermi level are averaged over about 0.1 eV, so beside a steep edge they take in its tail.", "The rest of the states lies in shells that aren't named, such as most elements' outer s, or in no orbital, as between the atoms. Most metals' empty p shells aren't projected on, so their neighbours' counts and shares take in part of that weight.", "These states are calculated without spin–orbit coupling, which would split Sb 5p and Sn 5p."], "values": {"filled_shells": {"Pd 4d": {"electrons_per_atom": 9.4, "centre_eV": -3.16, "lower_mark_eV": -5.2, "upper_mark_eV": -1.4}, "Sn 5s": {"electrons_per_atom": 1.4, "centre_eV": -8.03, "lower_mark_eV": -9.8, "upper_mark_eV": -1.4}, "Sn 5p": {"electrons_per_atom": 2.4, "centre_eV": -4.59, "lower_mark_eV": -6.3, "upper_mark_eV": -1.7}, "Sb 5s": {"electrons_per_atom": 1.6, "centre_eV": -10.14, "lower_mark_eV": -11.7, "upper_mark_eV": -2.0}, "Sb 5p": {"electrons_per_atom": 3.1, "centre_eV": -5.06, "lower_mark_eV": -6.7, "upper_mark_eV": -1.4}}, "states_at_the_fermi_level_per_eV_per_atom": 0.55, "mean_states_per_eV_per_atom_in_ranges_from_the_fermi_level": {"−1.5 to 0 eV": 0.6, "−0.3 to 0 eV": 0.38, "0 to 0.3 eV": 0.71, "0 to 1.5 eV": 0.45}, "shares_at_the_fermi_level_percent": {"Pd 4d": 55, "Sb 5p": 26, "Sn 5p": 5, "Sb 5s": 2, "Sn 5s": 1, "the rest": 12}, "states_at_the_fermi_level_per_eV_per_atom_of_its_element": {"Pd 4d": 0.4, "Sn 5s": 0.044, "Sn 5p": 0.36, "Sb 5s": 0.051, "Sb 5p": 0.85}}, "structure": {"cell": {"a": 4.018, "c": 12.024}, "sites": [["Pd", "1a", 0, 0, 0], ["Pd", "2e", 0, 0.5, 0.5], ["Pd", "2g", 0, 0, 0.3341], ["Pd", "4i", 0, 0.5, 0.1662], ["Sn", "1c", 0.5, 0.5, 0], ["Sb", "2h", 0.5, 0.5, 0.3322]], "relaxed_in": "r²SCAN", "starting_structure": "a calculated one from the Alexandria database"}, "ground_state": {"method": "r²SCAN", "program": "our DFT code", "energy_above_hull_meV_per_atom": 48, "magnetic_order": "none"}, "notes_on_the_results": {"notes": ["Within 1.5 eV of the Fermi level the density of states, per eV and atom and averaged over about 0.1 eV, is highest (1.26) at the lower end of that range. Within 1.5 eV of the Fermi level it is lowest (0.13) at −0.45 eV."]}, "run_times": {"this_property": ["Our DFT code, r²SCAN single point with density of states (12 atoms, 243 k-points, 1,536-point k-mesh for the density of states): 23 s on 16 vCPUs (AMD EPYC)."]}}